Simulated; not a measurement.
{"formula": "TlGaNpBr6", "space_group": "P4_2nm", "property": "electric field gradients and quadrupole couplings", "method": {"name": "r²SCAN+U (U = 1 eV on Np)", "program": "dft", "known_error": "In our tests on 74 crystals, none a known magnet or with a U, 83 quadrupole couplings lay typically 10% from the measured ones, but small ones can be far off, and in four salts with nearly degenerate d orbitals Fe's Mössbauer splittings were mostly 1.6 to 3 times too large."}, "notes": ["The gradients are for atoms at rest. Vzz is the tensor's principal value of largest size. A coupling is the size of eQVzz/h, for the isotope's tabulated quadrupole moment Q (Stone, IAEA, INDC(NDS)-0833, 2021). A site's number counts its element's sites in the structure's order.", "Spin–orbit coupling is left out, which can move the gradients at and beside Tl and Np. In our tests it moved some heavy elements' by next to nothing, and Bi's in Bi₂Se₃ by over half.", "We haven't compared a gradient at Tl with measurement, so the known error doesn't cover it.", "The gradients are those of the magnetic state, whose order, uneven filling of the orbitals or slight distortion can give a site a gradient or an asymmetry that the structure's symmetry forbids. Where it makes a site's atoms differ, the largest is given. An NQR line leaves out the hyperfine field of that order, which would split it.", "The remaining notes are on the crystal's structure and ground state.", "The ground state's moments on neptunium are the spins alone, without the orbital moments that spin–orbit coupling brings. The real moments on neptunium, and their order, may be quite different, or they may vanish.", "r²SCAN+U can choose the wrong magnetic order, or give one to a crystal that really has none."], "caution": "Some of these results are doubtful; see the notes after them.", "values": {"sites": {"Tl": {"Vzz_1e21_V_per_m2": 3.3, "asymmetry": 0.48}, "Ga": {"Vzz_1e21_V_per_m2": 2.12, "asymmetry": 0.56, "isotope": "69Ga", "quadrupole_coupling_size_MHz": 8.76, "highest_NQR_line_MHz": 4.6}, "Np": {"Vzz_1e21_V_per_m2": null}, "Br1": {"Vzz_1e21_V_per_m2": -13.2, "asymmetry": 0.32, "Vzz_axis": "at right angles to c", "isotope": "79Br", "quadrupole_coupling_size_MHz": 98.8, "highest_NQR_line_MHz": 50.3}, "Br2": {"Vzz_1e21_V_per_m2": -13.1, "asymmetry": 0.94, "Vzz_axis": "at right angles to c", "isotope": "79Br", "quadrupole_coupling_size_MHz": 97.6, "highest_NQR_line_MHz": 55.5}, "Br3": {"Vzz_1e21_V_per_m2": 14.6, "asymmetry": 0.48, "Vzz_axis": "at right angles to c (towards a neighbouring Np)", "isotope": "79Br", "quadrupole_coupling_size_MHz": 109, "highest_NQR_line_MHz": 56.7}}}, "structure": {"cell": {"a": 7.299, "c": 13.356}, "sites": [["Tl", "2a", 0, 0, 0], ["Ga", "2a", 0, 0, 0.3342], ["Np", "2a", 0, 0, 0.6616], ["Br", "4c", 0.1792, 0.1792, 0.5037], ["Br", "4c", 0.1932, 0.1932, 0.8067], ["Br", "4c", 0.2332, 0.2332, 0.168]], "relaxed_in": "r²SCAN+U (U = 1 eV on Np)", "starting_structure": "a calculated one from the Alexandria database"}, "ground_state": {"method": "r²SCAN+U", "program": "dft", "energy_above_hull_meV_per_atom": 180, "magnetic_order": "antiferromagnetic"}, "notes_on_the_results": {"notes": ["In 10²¹ V/m², Vzz comes out as +6.55 (asymmetry 0.36) at Np. That isn't given as a value, since the f shell may be partly filled, and this calculation can't be relied on for which of its orbitals are filled.", "By Löwdin's projections, Br1's p orbital along the axis of Vzz holds 1.87 electrons, and the two across it 1.71 each on average; Br2's p orbital along the axis of Vzz holds 1.86 electrons, and the two across it 1.72 each on average; Br3's p orbital along the axis of Vzz holds 1.65 electrons, and the two across it 1.83 each on average. These counts move charge from anions to cations, so they compare only between sites with like neighbours, and to about 0.03 electron. In our tests an imbalance of under 0.2 electron followed the gradient poorly.", "Where the asymmetry is near 1, Vzz's sign and axis say little.", "The remaining notes are on the crystal's structure and ground state.", "The spins lie 7.3 Å or more apart and hardly couple, so they would be paramagnetic at all but the lowest temperatures.", "The electrons with a U may settle in several states, and this is the lowest that a search found in this cell."]}, "run_times": {"this_property": ["r²SCAN+U single point with electric field gradients (36 atoms, 32 k-points, spin-polarised): 2.5 min on 16 vCPUs (Intel Xeon).", "r²SCAN+U single point (36 atoms, 32 k-points, spin-polarised): 2.3 min on 16 vCPUs (Intel Xeon).", "Together these used 78 vCPU-minutes."]}}